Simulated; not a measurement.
{"formula": "PbTcO3", "space_group": "Fd-3m", "property": "electric field gradients and quadrupole couplings", "method": {"name": "r²SCAN", "program": "dft", "known_error": "In our tests on 74 crystals, none a known magnet or with a U, 83 quadrupole couplings lay typically 10% from the measured ones, but small ones can be far off, and in four salts with nearly degenerate d orbitals Fe's Mössbauer splittings were mostly 1.6 to 3 times too large."}, "notes": ["The gradients are for atoms at rest. Vzz is the tensor's principal value of largest size. A coupling is the size of eQVzz/h, for the isotope's tabulated quadrupole moment Q (Stone, IAEA, INDC(NDS)-0833, 2021).", "Spin–orbit coupling is left out, which can move the gradients at and beside Pb. In our tests it moved some heavy elements' by next to nothing, and Bi's in Bi₂Se₃ by over half.", "We haven't compared a gradient at Pb with measurement, so the known error doesn't cover it.", "The gradients are those of the magnetic state, whose order, uneven filling of the orbitals or slight distortion can give a site a gradient or an asymmetry that the structure's symmetry forbids. Where it makes a site's atoms differ, the largest is given. An NQR line leaves out the hyperfine field of that order, which would split it.", "The remaining notes are on the crystal's structure and ground state.", "A real form can lie above another if it is made at high pressure or temperature. DFT can also misrank two forms, as r²SCAN puts rutile above anatase, and hcp Co above bcc.", "Without a U, r²SCAN can turn an insulating oxide or halide with moments into a metal.", "r²SCAN can give a metal moments that are too large, or that the real one lacks, and can choose the wrong order."], "caution": "Some of these results are doubtful; see the notes after them.", "values": {"sites": {"Pb": {"Vzz_1e21_V_per_m2": -25.6, "asymmetry": 0.0}, "Tc": {"Vzz_1e21_V_per_m2": -1.26, "asymmetry": 0.0, "isotope": "99Tc", "quadrupole_coupling_size_MHz": 3.94, "highest_NQR_line_MHz": 0.656}, "O": {"Vzz_1e21_V_per_m2": 3.99, "asymmetry": 0.36, "Vzz_axis": "along ⟨110⟩", "isotope": "17O", "quadrupole_coupling_size_MHz": 2.47, "highest_NQR_line_MHz": 0.722}}}, "structure": {"origin_choice": 2, "cell": {"a": 10.37}, "sites": [["Pb", "16c", 0, 0, 0], ["Tc", "16d", 0.5, 0.5, 0.5], ["O", "48f", 0.4291, 0.125, 0.125]], "relaxed_in": "r²SCAN", "starting_structure": "a calculated one from the Materials Project"}, "ground_state": {"method": "r²SCAN", "program": "dft", "energy_above_hull_meV_per_atom": 35, "magnetic_order": "ferromagnetic"}, "notes_on_the_results": {"notes": ["By Löwdin's projections, O's p orbital along the axis of Vzz holds 1.57 electrons, and the two across it 1.69 each on average. These counts move charge from anions to cations, so they compare only between sites with like neighbours, and to about 0.03 electron. In our tests an imbalance of under 0.2 electron followed the gradient poorly.", "At Pb and Tc, a coarser mesh of k-points may change the gradient by up to a quarter, or by 0.04 × 10²¹ V/m² where it is small.", "The remaining notes are on the crystal's structure and ground state.", "Another structure of this formula, one from our own calculations in space group Imma, lies 23 meV per atom below the crystal."]}, "run_times": {"this_property": ["r²SCAN single point with electric field gradients, 2 runs (20 atoms, spin-polarised): 19 s (7×7×7 k-mesh) and 24 s (9×9×9 k-mesh) on 16 vCPUs (AMD EPYC).", "r²SCAN single point (20 atoms, 432 k-points, spin-polarised): 23 s on 16 vCPUs (AMD EPYC).", "Together these used 18 vCPU-minutes."]}}